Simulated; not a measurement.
{"formula": "CaNi(CO3)2", "space_group": "R-3", "property": "infrared spectrum", "method": {"name": "r²SCAN+U (U = 2.4 eV on Ni), from the harmonic vibrations at Γ and the Born charges, with those charges from Berry phases, and with the electronic permittivity in HSE06", "program": "dft", "known_error": "In our tests of r²SCAN on 200 measured infrared and Raman lines of 41 crystals, half of the frequencies were within 1.6% and nine in ten within 7%, soft ones worst, but no intensity was compared with a measurement; none of those tests was on a magnet."}, "notes": ["In our tests HSE06's electronic permittivity was 5% below the measured one in MnO, and 7 to 25% below PBEsol+U's in four oxides.", "By symmetry, the optical modes are 4Ag + 4Eg, seen in Raman spectra alone; and 5Au + 5Eu, seen in infrared spectra alone.", "Only a few kinds of bond are examined in naming a mode's motion, so it may also stretch others.", "The lines are at their harmonic, transverse frequencies. Stability away from Γ wasn't calculated. Intensities are areas, averaged over directions and for a mole of the formula as it's written. A relative one has the largest as 100, and is null where symmetry forbids the line. Brackets give the direction of the field that is absorbed. Only the main shares of the kinetic energy are given.", "The remaining notes are on the crystal's structure and ground state.", "In our tests on oxides of divalent Mn or Ni, the gap in r²SCAN with a U was mostly too narrow, by up to 1.8 eV.", "r²SCAN+U can choose the wrong magnetic order, or give one to a crystal that really has none."], "caution": "The crystal's structure or ground state is in some doubt; see the notes after the results.", "structure": {"cell": {"a": 4.787, "c": 15.904}, "sites": [["Ca", "3a", 0, 0, 0], ["Ni", "3b", 0, 0, 0.5], ["C", "6c", 0, 0, 0.2412], ["O", "18f", 0.0294, 0.282, 0.2428]], "relaxed_in": "r²SCAN+U (U = 2.4 eV on Ni)", "starting_structure": "a calculated one from the Alexandria database"}, "values": {"infrared_active_lines": 10, "strongest_line_cm-1": 1411, "its_intensity_km_per_mol": 6141, "total_intensity_km_per_mol": 7778, "highest_polar_longitudinal_frequency_cm-1": 1574, "lines": [{"frequency_cm-1": 152, "symmetry": "Eu (⊥ c)", "relative_intensity": 3, "raman_active": false, "kinetic_energy": "O 60%, Ca 36%"}, {"frequency_cm-1": 161, "symmetry": "Au (∥ c)", "relative_intensity": 2, "raman_active": false, "kinetic_energy": "O 68%, Ca 18%"}, {"frequency_cm-1": 185, "symmetry": "Eg", "relative_intensity": null, "raman_active": true, "kinetic_energy": "O 85%", "motion": "shifts CO₃ groups"}, {"frequency_cm-1": 230, "symmetry": "Eu (⊥ c)", "relative_intensity": 1, "raman_active": false, "kinetic_energy": "Ni 47%, Ca 32%, O 20%"}, {"frequency_cm-1": 236, "symmetry": "Ag", "relative_intensity": null, "raman_active": true, "kinetic_energy": "O 92%", "motion": "turns CO₃ groups"}, {"frequency_cm-1": 270, "symmetry": "Au (∥ c)", "relative_intensity": 0, "raman_active": false, "kinetic_energy": "Ni 54%, Ca 44%"}, {"frequency_cm-1": 314, "symmetry": "Eg", "relative_intensity": null, "raman_active": true, "kinetic_energy": "O 96%", "motion": "turns CO₃ groups"}, {"frequency_cm-1": 328, "symmetry": "Eu (⊥ c)", "relative_intensity": 12, "raman_active": false, "kinetic_energy": "O 57%, Ni 22%", "motion": "stretches Ni–O"}, {"frequency_cm-1": 348, "symmetry": "Au (∥ c)", "relative_intensity": 4, "raman_active": false, "kinetic_energy": "O 65%, Ca 19%", "motion": "stretches Ni–O"}, {"frequency_cm-1": 374, "symmetry": "Ag", "relative_intensity": null, "raman_active": true, "kinetic_energy": "O 83%, C 17%", "motion": "shifts CO₃ groups"}, {"frequency_cm-1": 723, "symmetry": "Eg", "relative_intensity": null, "raman_active": true, "kinetic_energy": "O 93%", "motion": "bends CO₃ groups"}, {"frequency_cm-1": 728, "symmetry": "Eu (⊥ c)", "relative_intensity": 0, "raman_active": false, "kinetic_energy": "O 92%", "motion": "bends CO₃ groups"}, {"frequency_cm-1": 856, "symmetry": "Au (∥ c)", "relative_intensity": 2, "raman_active": false, "kinetic_energy": "C 78%, O 22%", "motion": "bends CO₃ groups"}, {"frequency_cm-1": 862, "symmetry": "Ag", "relative_intensity": null, "raman_active": true, "kinetic_energy": "C 75%, O 25%", "motion": "bends CO₃ groups"}, {"frequency_cm-1": 1099, "symmetry": "Au (∥ c)", "relative_intensity": 0, "raman_active": false, "kinetic_energy": "O 100%", "motion": "stretches C–O symmetrically"}, {"frequency_cm-1": 1099, "symmetry": "Ag", "relative_intensity": null, "raman_active": true, "kinetic_energy": "O 100%", "motion": "stretches C–O symmetrically"}, {"frequency_cm-1": 1411, "symmetry": "Eu (⊥ c)", "relative_intensity": 100, "raman_active": false, "kinetic_energy": "C 73%, O 26%", "motion": "stretches C–O antisymmetrically"}, {"frequency_cm-1": 1437, "symmetry": "Eg", "relative_intensity": null, "raman_active": true, "kinetic_energy": "C 74%, O 26%", "motion": "stretches C–O antisymmetrically"}]}, "ground_state": {"method": "r²SCAN+U", "program": "dft", "energy_above_hull_meV_per_atom": 3, "magnetic_order": "ferromagnetic", "kind_of_order_is_decided_in_this_method": false}, "notes_on_the_results": {"notes": ["The Born charges, as means over directions and each element's atoms, are 2.52 for Ca, 2.23 for Ni, 2.34 for C and −1.57 for O. A line's dipole needn't follow from the mean Born charges, since their principal values run from 0.34 to 3.35 for C and from −2.63 to −0.77 for O.", "The remaining notes are on the crystal's structure and ground state.", "The magnetic order is undecided, since the lowest states are too close to rank with confidence.", "The gap depends on the order: in r²SCAN+U and on the same k-points, another state, with opposed spins and no net moment, has a gap that is 0.10 eV wider."]}, "run_times": {"this_property": ["r²SCAN+U finite-difference Γ-point phonons with their ground state (10 atoms, 98 k-points, spin-polarised): 16 s on one H100 GPU.", "r²SCAN+U single point with Berry-phase polarisation, 8 runs (10 atoms, 5×5×5 k-mesh, spin-polarised): 24 s to 1.8 min each on 4 vCPUs, summing to 8.7 min.", "r²SCAN+U single point with Berry-phase polarisation, 3 runs (10 atoms, 5×5×5 k-mesh, spin-polarised): 5 s each on one H100 GPU, summing to 15 s.", "HSE06 single point (10 atoms, 25 k-points, spin-polarised): 8 s on 16 vCPUs (AMD EPYC).", "HSE06 DFPT permittivity and Born charges with their ground state (10 atoms, 25 k-points, 72-point k-mesh for the field's response in a reduced basis, 256-point k-mesh for the sum of the electric susceptibility, 3×3×3 k-mesh for the exact exchange in that response, spin-polarised): 31 min on 32 vCPUs (Intel Xeon).", "Together these used 17 vCPU-hours and 31 s of an H100."]}}